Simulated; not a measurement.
{"material": "A free film of polar orthorhombic (Pca2₁) Hf0.5Zr0.5O2 with (001) faces, 4 layers of cations thick, with its lattice free, bare", "series": ["A free film of polar orthorhombic (Pca2₁) Hf0.5Zr0.5O2 with (001) faces, 4 layers of cations thick, bare. What changes is the strain.", "A free film of polar orthorhombic (Pca2₁) Hf0.5Zr0.5O2 with (001) faces, with its lattice free, bare. What changes is the thickness.", "A free film of a compound in the phase polar orthorhombic (Pca2₁) with (001) faces, 4 layers of cations thick, with its lattice free, bare. What changes is the compound.", "A free film of Hf0.5Zr0.5O2 with faces that come from the fluorite cube's {100}, 4 layers of cations thick, with its lattice free, bare. What changes is the phase and its face."], "method": "Plane-wave PAW DFT in VASP 6.6.1, with static nuclei and a 600 eV cutoff, on a neutral periodic film of Zr4Hf4O16 with 14 Å of vacuum and a dipole correction. It was cut from the crystal's r²SCAN+rVV10 structure (indexed on a cell of 5.249, 5.038 and 5.061 Å at 90.0°, 90.0° and 90.0°), with a face of 5.038 × 5.249 Å at 90.0°. Hf and Zr fill alternate planes, which cross the film. Energies are on a 2×2 k-mesh that is shifted off Γ. Levels are on a 2×2 one with Γ, which can miss a band's edge, and so are HSE06's energies, as differences from r²SCAN+rVV10's. One-shot HSE06 is HSE06's energy and levels on r²SCAN+rVV10's orbitals, without self-consistency. There is no vibrational energy, substrate or electrode. It began as the film that was found at that lattice with the help of the learned potential PET-MAD, whose search is in its own record, and r²SCAN+rVV10 then relaxed its atoms and its face's cell, with steps from PET-MAD. Areas are those before that, and its bonds are compared with the crystal's with that strain undone. Every atom was free, with no symmetry. The other functionals' values are single points on that structure and on its crystal's. By our own marks, a film keeps its phase if at most a twentieth of its middle layers' bonds break, as few are new, and as vectors they lie within 0.35 Å of the crystal's on average. A bond that moves by over 1.2 Å counts as broken.", "known_errors": ["r²SCAN+rVV10's bare surface energies, as means over Wulff shapes, against 17 measured on oxides, nearly all by calorimetry on powders: 28% off on average (our mark is 25%), and 7 are too large in size; the changes between them are 79% off (mark 50%), and 37 of 49 go the right way. This missed our marks. The measurements disagree too: monoclinic ZrO2 has 3.45 J/m² by its heat of solution (Radha et al., 2009), and 1.93 by that of adsorbing water (Drazin and Castro, 2015).", "r²SCAN+rVV10's shifts of the outer atoms, against 18 from diffraction on TiO2, Al2O3, MgO and ZnO: 64% off on average (our mark is 40%), and 12 are too large in size; 16 of 18 have the right sign. This missed our marks.", "The crystals' ionisation energies in HSE06, one-shot or self-consistent, against 9 from photoemission on oxides and GaN: 7% off on average (our mark is 10%), and 3 are too large in size; the changes between them are 71% off (mark 50%), and 24 of 27 go the right way. This missed our marks.", "A search with twice the effort, from another seed, found a lower form, by over 0.02 J/m², in 0 of 40 bare films that keep their phase. The largest gain was 0.00 J/m², or 0% of their mean surface energy.", "The records give the forms so found, but a film with no such start may have missed as much.", "In PBEsol, Quantum ESPRESSO's energies for each area differ from VASP's by 1.1% on average, in 82 of our bare films.", "On average over the 306 of our bare Hf0.5Zr0.5O2 films that had both, one-shot HSE06 differs from self-consistent HSE06 by 0.2% in the energy for each area, +0.05 eV (+0.6%) in the ionisation energy and +0.13 eV (+2.4%) in the gap."], "doubts": ["Some of these results are doubtful; see the notes after them."], "thickness_at_the_crystal's_density_nm": 1.01, "r²SCAN+rVV10_phase": "Of the 42 bonds that its middle has as cut, it has broken 6, and it has made 3 new. As vectors they lie 0.74 Å from the crystal's. The coordination there is 6.2. So it has left its phase, as it was cut. Of the compound's crystals that we calculated, each turned and strained to fit, the nearest to its middle is tetragonal (P4₂/nmc), with the atoms a root-mean-square 0.22 Å off, and the next is non-polar orthorhombic (Pbcn), at 0.43 Å. That is no close fit.", "energies": {"about": "The film's energy over that of its crystal, for the area of its two faces, so it's their mean.", "excess_energy_J_per_m2": {"r²SCAN+rVV10": 1.221, "r²SCAN": 0.953, "PBEsol": 0.885, "LDA": 1.152, "one-shot HSE06": 0.778, "HSE06": 0.777, "spread_as_percent_of_the_main_value": 36}, "the_compound's_usual_phase": "monoclinic (P2₁/c)", "the_film's_energy_over_that_phase's_crystal_meV_per_cation": {"r²SCAN+rVV10": 543.1, "r²SCAN": 448.5, "PBEsol": 420.9, "LDA": 519.4, "one-shot HSE06": 387.6, "HSE06": 387.5}, "its_own_crystal's_part_of_that_meV_per_cation": {"r²SCAN+rVV10": 39.3, "r²SCAN": 55.3, "PBEsol": 55.8, "LDA": 43.9, "one-shot HSE06": 66.7, "HSE06": 67.1}}, "r²SCAN+rVV10_stress": {"principal_strains_percent": [7.05, -8.29], "energy_gained_by_freeing_the_lattice_meV_per_cation": 235.8}, "r²SCAN+rVV10_polarisation": {"the_crystal's_bound_charge_by_formal_charges": "0.91 e on each face of the cell (55 μC/cm²), positive on the bottom"}, "levels_eV": {"the_top's_vacuum_over_the_bottom's": {"r²SCAN+rVV10": 0.0, "r²SCAN": 0.0, "PBEsol": 0.0, "LDA": 0.0, "HSE06": 0.0}, "about_the_edges": "Against the vacuum beside each face. The film's own edges are its last filled and first empty levels, wherever in the film they lie.", "the_film's_own_edges": {"r²SCAN+rVV10": {"top": {"ionisation_energy": 8.43, "electron_affinity": 3.51}, "bottom": {"ionisation_energy": 8.43, "electron_affinity": 3.51}, "gap": 4.92}, "one-shot HSE06": {"top": {"ionisation_energy": 9.21, "electron_affinity": 3.02}, "bottom": {"ionisation_energy": 9.21, "electron_affinity": 3.02}, "gap": 6.2}, "HSE06": {"top": {"ionisation_energy": 9.2, "electron_affinity": 3.13}, "bottom": {"ionisation_energy": 9.2, "electron_affinity": 3.13}, "gap": 6.08}}, "a_triplet's_energy_over_this_state_in_r²SCAN+rVV10": "about 5.3. "}, "r²SCAN+rVV10_structure": {"about": "Coordinations are Hoppe's effective ones, with their weighted bond lengths. An anion's charge is Bader's, with its hydrogens'. A face's anions are those down to 1.2 Å under its outer layer of cations.", "space_group_within_0.05_A": "P-1", "its_cut_leaves_two_like_faces": false, "the_crystal": {"coordination": 6.8, "bond_A": 2.139, "bader_charge_e": 2.67, "anions": ["4 O on 3 cations at 2.11 Å, -1.33 e", "4 O on 4 cations at 2.18 Å, -1.34 e"]}, "layers_of_cations_from_the_top": {"coordination": [5.1, 6.2, 6.2, 5.1], "bond_A": [2.066, 2.109, 2.109, 2.066], "bader_charge_e": [2.61, 2.64, 2.64, 2.61]}, "spacings_between_them_A": [2.425, 2.878, 2.425], "their_changes_from_the_crystal's_percent": [-4.1, 13.7, -4.1], "each_face's_anions_and_any_foreign_ones_inside": {"top": ["2 O on 2 cations at 1.97 Å, -1.24 e", "2 O on 4 cations at 2.22 Å, -1.37 e"], "bottom": ["2 O on 2 cations at 1.97 Å, -1.24 e", "2 O on 4 cations at 2.22 Å, -1.37 e"]}, "cell_A": [[5.11, -0.373, 0.0], [-0.39, 5.109, 0.0], [0.0, 0.0, 23.8]], "fractional_positions": {"O": "0.6034 0.6670 0.7064; 0.0948 0.1654 0.7064; 0.1013 0.6693 0.6293; 0.5962 0.1639 0.6291; 0.5983 0.6718 0.5944; 0.0942 0.1660 0.5943; 0.0395 0.7292 0.5182; 0.5336 0.2278 0.5175; 0.5001 0.7689 0.4825; 0.9941 0.2675 0.4818; 0.9395 0.8307 0.4058; 0.4354 0.3248 0.4056; 0.4375 0.8328 0.3709; 0.9323 0.3274 0.3707; 0.9389 0.8312 0.2936; 0.4302 0.3297 0.2936", "Zr": "0.3487 0.4167 0.6637; 0.8496 0.4138 0.5600; 0.1840 0.5828 0.4400; 0.6850 0.5800 0.3363", "Hf": "0.8491 0.9163 0.6611; 0.3519 0.9148 0.5609; 0.6818 0.0818 0.4391; 0.1846 0.0804 0.3389"}}, "notes_on_the_results": {"doubts": ["This film has left the phase that it was cut from, so its values are those of what it became, and its energy for each area isn't that phase's surface energy. ", "It had left that phase before its lattice was freed."]}, "run_times": ["a crystal's r²SCAN+rVV10 relaxation in VASP, with steps from PET-MAD, 6 runs (12 to 24 atoms): 219 to 776 s each on 16 vCPUs (AMD EPYC, Intel Xeon).", "a search of the faces with the learned potential PET-MAD, 2 runs (24 atoms): 175 to 533 s each on 16 vCPUs (Intel Xeon).", "a film's r²SCAN+rVV10 relaxation in VASP, with steps from PET-MAD, 9 runs (24 atoms): 247 to 2,209 s each on 16 vCPUs (AMD EPYC, Intel Xeon).", "relaxations with the learned potential PET-MAD (24 atoms): 41 s on 8 vCPUs (AMD EPYC).", "a film's single points in VASP, in r²SCAN+rVV10, r²SCAN, PBEsol and the LDA, with Bader's charges by critic2 (24 atoms): 300 s on 16 vCPUs (AMD EPYC).", "a film's r²SCAN+rVV10 single point in VASP, as a triplet (24 atoms): 1,305 s on 16 vCPUs (AMD EPYC).", "a film's one-shot HSE06 single point in VASP, after one in r²SCAN+rVV10 (24 atoms): 357 s on 16 vCPUs (AMD EPYC).", "a film's HSE06 single point in VASP, after one in r²SCAN+rVV10 (24 atoms): 1,006 s on 16 vCPUs (Intel Xeon).", "a crystal's single points in VASP, in r²SCAN+rVV10, r²SCAN, PBEsol and the LDA, with Bader's charges by critic2 (12 atoms): 192 s on 8 vCPUs (AMD EPYC).", "a crystal's one-shot HSE06 single point in VASP, after one in r²SCAN+rVV10, 3 runs (12 atoms): 125 to 210 s each on 8 vCPUs (AMD EPYC).", "a crystal's HSE06 single point in VASP, after one in r²SCAN+rVV10 (12 atoms): 576 s on 16 vCPUs (Intel Xeon).", "a crystal's single points in VASP, in r²SCAN+rVV10, r²SCAN, PBEsol and the LDA, with Bader's charges by critic2, 2 runs (12 atoms): 215 to 322 s each on 16 vCPUs (AMD EPYC).", "a crystal's HSE06 single point in VASP, after one in r²SCAN+rVV10, 2 runs (12 atoms): 929 to 1,308 s each on 32 vCPUs (AMD EPYC)."]}